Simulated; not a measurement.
{"formula": "Ba2Pb", "space_group": "Pnma", "property": "Seebeck coefficient against doping and temperature", "of": {"carriers": "holes"}, "method": {"name": "Boltzmann equation at a constant relaxation time, on HSE06's bands with spin–orbit coupling, as our own script fitted them to its levels and r²SCAN's", "program": "The DFT code and BoltzTraP2 26.3.1", "known_error": "In our tests on 16 doped crystals with gaps under 1 eV in r²SCAN, it missed 66 measured coefficients by 20 μV/K in the median, and nine in ten by under 70."}, "notes": ["BoltzTraP2 interpolated the bands from 127 k-points that symmetry leaves distinct, and misses further points near the edges by about 2 meV.", "The undoped values hang on the gap, and the coefficient above all on the assumption that electrons and holes have the same relaxation time. At 300 K they hold only for a perfect crystal, since a real one's defects can outnumber so few carriers.", "Each mass is that of one parabolic band with as many holes and the same conductivity or Seebeck coefficient. Those are of the holes alone, and count the undoped crystal's own among them.", "The values without an axis are for grains of all orientations side by side.", "While one sign of carrier conducts, the coefficient depends on how the relaxation time changes with energy, and not on its length. The second set of values has scattering in proportion to the density of states, which in doped crystals missed measurements by more, nearly always falling short, and sometimes had the wrong sign.", "Doping only moves the Fermi level in the static crystal's bands, which is crude at 10²¹ per cm³. Phonon drag and polarons are left out, and whether the crystal can be so doped or so heated isn't calculated.", "The remaining notes are on the crystal's structure and ground state.", "The ground state's two gaps alone don't show whether spin–orbit coupling has inverted the bands.", "Without spin–orbit coupling, the gap in r²SCAN of a compound of Pb, Bi or Po can be far wider than the real one, as it is in PbTe and Bi₂Te₃."], "caution": "Some of these results are doubtful; see the notes after them.", "values": {"net_doping_per_cm3": [1e+18, 1e+19, 1e+20, 1e+21], "seebeck_coefficient_microvolt_per_K": {"300 K": [443, 256, 112, 39], "600 K": [-55, 280, 202, 73], "900 K": [-132, -62, 216, 103]}, "seebeck_coefficient_with_scattering_by_density_of_states_microvolt_per_K": {"300 K": [357, 177, 32, -41], "600 K": [-214, 69, 100, -23], "900 K": [-178, -169, 42, 5]}, "seebeck_coefficient_by_axis_microvolt_per_K": {"a": {"300 K": [482, 299, 164, 49], "600 K": [46, 358, 248, 83], "900 K": [-75, 18, 261, 110]}, "b": {"300 K": [435, 246, 94, 16], "600 K": [-45, 264, 175, 47], "900 K": [-119, -56, 192, 83]}, "c": {"300 K": [440, 262, 123, 98], "600 K": [-235, 195, 242, 137], "900 K": [-238, -194, 212, 159]}}, "conductivity_over_relaxation_time_1e18_per_ohm_m_s": {"300 K": [0.057, 0.54, 4.1, 18], "600 K": [0.25, 0.4, 2.9, 15], "900 K": [1.2, 1.1, 2.1, 12]}, "conductivity_over_relaxation_time_by_axis_1e18_per_ohm_m_s": {"a": {"300 K": [0.027, 0.27, 2.8, 24], "600 K": [0.15, 0.29, 2.5, 18], "900 K": [0.8, 0.77, 1.9, 13]}, "b": {"300 K": [0.13, 1.2, 8.6, 26], "600 K": [0.49, 0.79, 5.5, 21], "900 K": [2.1, 1.9, 3.6, 17]}, "c": {"300 K": [0.012, 0.11, 0.91, 5.8], "600 K": [0.11, 0.11, 0.73, 5.5], "900 K": [0.69, 0.57, 0.68, 4.8]}}, "undoped_seebeck_coefficient_microvolt_per_K": {"300 K": -120, "600 K": -120, "900 K": -139}, "undoped_seebeck_coefficient_with_scattering_by_density_of_states_microvolt_per_K": {"300 K": -340, "600 K": -233, "900 K": -178}, "undoped_seebeck_coefficient_by_axis_microvolt_per_K": {"a": {"300 K": -104, "600 K": -34, "900 K": -84}, "b": {"300 K": -83, "600 K": -108, "900 K": -125}, "c": {"300 K": -360, "600 K": -276, "900 K": -242}}, "undoped_conductivity_over_relaxation_time_1e18_per_ohm_m_s": {"300 K": 0.0065, "600 K": 0.27, "900 K": 1.2}, "undoped_conductivity_over_relaxation_time_by_axis_1e18_per_ohm_m_s": {"a": {"300 K": 0.0031, "600 K": 0.16, "900 K": 0.81}, "b": {"300 K": 0.014, "600 K": 0.52, "900 K": 2.1}, "c": {"300 K": 0.0024, "600 K": 0.13, "900 K": 0.71}}, "undoped_carriers_of_each_sign_per_cm3": {"300 K": 4.3e+16, "600 K": 2.4e+18, "900 K": 1.4e+19}, "fermi_level_below_the_valence_band_top_eV": {"300 K": [-0.07, -0.01, 0.08, 0.24], "600 K": [-0.16, -0.1, 0.03, 0.21], "900 K": [-0.2, -0.18, -0.05, 0.17]}, "conductivity_mass_in_electron_masses": {"300 K": [0.5, 0.52, 0.69, 1.5], "600 K": [0.83, 0.84, 0.97, 1.9], "900 K": [1.4, 1.4, 1.5, 2.5]}, "seebeck_mass_in_electron_masses": {"300 K": [0.7, 0.72, 0.89, 1.3], "600 K": [0.96, 0.97, 1.1, 1.3], "900 K": [1.2, 1.2, 1.2, 1.3]}, "highest_power_factor_over_relaxation_time_1e10_W_per_m_K2_s": {"300 K": 5.2, "600 K": 13, "900 K": 16}, "doping_at_that_power_factor_per_cm3": {"300 K": 2e+20, "600 K": 2e+20, "900 K": 4e+20}, "seebeck_coefficient_at_that_power_factor_microvolt_per_K": {"300 K": 91, "600 K": 152, "900 K": 163}, "with_a_coefficient_of_at_least_100_microvolt_per_K": {"highest_power_factor_over_relaxation_time_1e10_W_per_m_K2_s": {"300 K": 5.2}, "doping_at_that_power_factor_per_cm3": {"300 K": 1e+20}, "seebeck_coefficient_at_that_power_factor_microvolt_per_K": {"300 K": 100}}, "gap_of_these_bands_eV": 0.28}, "structure": {"cell": {"a": 8.855, "b": 5.741, "c": 10.702}, "sites": [["Ba", "4c", 0.0184, 0.25, 0.1791], ["Ba", "4c", 0.1547, 0.25, 0.5806], ["Pb", "4c", 0.2491, 0.25, 0.8995]], "relaxed_in": "r²SCAN", "starting_structure": "a calculated one from the Materials Project"}, "ground_state": {"method": "r²SCAN", "program": "dft", "energy_above_hull_meV_per_atom": 0, "magnetic_order": "none"}, "notes_on_the_results": {"notes": ["The bands are r²SCAN's, corrected by a fit to HSE06's own levels at 48 k-points. Near the edges the fit misses a point that is left out of it by about 10 meV, on average.", "The bands have a gap of 0.28 eV, against a gap of 0.16 eV in r²SCAN with spin–orbit coupling. HSE06 was made self-consistent on a thin k-mesh, which can widen a narrow gap by about 0.05 eV.", "Within 0.3 eV of their top, the valence bands have maxima at Γ (one valley), at a point near k = (0, 0, 0.22) (2 valleys, 0.11 eV lower), at the zone-boundary point k = (0, 0.5, 0.5) (one valley, 0.25 eV lower), at a point near k = (0, 0.36, 0) (2 valleys, 0.25 eV lower) and further off at other points. Here k is in the reciprocal axes of the conventional cell. Near the valence band's top the fit misses one of HSE06's own levels by 26 meV, so a valley there may be only the fit's, and the holes' masses and coefficients may be well off. Valleys with a barrier of under 15 meV between them count as one.", "The undoped crystal's own electrons and holes change the coefficient by 10 μV/K or more up to 10¹⁹ per cm³ at 600 K and up to 10²⁰ at 900 K, and the second set's often at heavier doping and lower temperature too. Those values, of which some even have their sign reversed, hang on the gap, and on giving electrons and holes the same relaxation time.", "The highest power factor is sought among the dopings of 10¹⁷ to 10²¹ per cm³ that give the coefficient the carriers' own sign, and leave the Fermi level within 0.5 eV of the gap. At 300 K its coefficient is under 100 μV/K in size, so the carriers' own conduction of heat would leave a poor thermoelectric."]}, "run_times": {"this_property": ["r²SCAN+SOC single point with band energies, 8 runs (12 atoms, 54 k-points): from 26 s (bands at 6 k-points) to 1.9 min (bands at 56 k-points) on 16 vCPUs, summing to 6.4 min.", "Gaussian-process model of a hybrid's correction to the bands, 4 runs: 2 to 3 s each on 4 vCPUs (AMD EPYC), summing to 9 s.", "HSE06+SOC single point with band energies, 4 runs (12 atoms, 12 k-points, light settings): from 2.2 min (bands at 12 k-points) to 4.8 min (bands at 9 k-points) on 32 vCPUs (Intel Xeon), summing to 14 min.", "BoltzTraP2, band interpolation and Boltzmann transport (12 atoms, 16 bands, 127 irreducible k-points): 8 s on 4 vCPUs (AMD EPYC).", "BoltzTraP2, band interpolation and search for valleys (12 atoms, 16 bands, 127 irreducible k-points): 5 s on 4 vCPUs (AMD EPYC).", "Together these used 9.1 vCPU-hours."]}}